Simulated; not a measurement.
{"formula": "ScFeRuP2", "space_group": "I-4m2", "property": "orbital make-up of the electronic states", "method": {"name": "r²SCAN, with Löwdin's projections of the states", "program": "our DFT code", "known_error": "In our tests on 61 crystals, our DFT code and VASP agreed within 0.05 eV on a centre and 1 point on a share nine times in ten, but another choice of orbitals often changes a share by 10 to 60% of itself, and typically moves a centre by 0.1 eV, or by 0.3 for an early metal's d and 0.7 for a metal's p."}, "notes": ["Our DFT code projects the states on free atoms' orbitals, made orthogonal by Löwdin's method, and our own script averages over energy, so counts and shares are approximate.", "A shell's centre is the mean energy of the middle 80% of its filled states, over all its element's atoms, and its marks are the means around their 10% and 90% points. Its count includes its share of the bonds, so a formally empty shell has one too.", "Energies are from the Fermi level, and states are counted down to −12 eV, or −17 for Sc 3d and P 3p. A shell may have gaps between its marks, so its centre is a mean and needn't be a level. Weight in a distant band can pull a mark far out, and the centre too.", "Densities of states are of both spins, and are converged to about 5%, except beside narrow peaks and in dips. Those at the Fermi level are averaged over about 0.1 eV, so beside a steep edge they take in its tail.", "The rest of the states lies in shells that aren't named, such as most elements' outer s, or in no orbital, as between the atoms. Most metals' empty p shells aren't projected on, so their neighbours' counts and shares take in part of that weight.", "The d shell of Sc is wide enough to take in part of the neighbours' states, so its weight in the filled states and at the Fermi level can be too high.", "The remaining notes are on the crystal's structure and ground state.", "r²SCAN puts the magnetic metals Cr, Fe and Co too low in energy beside many of their compounds, so one that has been made can seem unstable, most of all where that element is among its competing phases."], "structure": {"cell": {"a": 3.864, "c": 9.193}, "sites": [["Sc", "2a", 0, 0, 0], ["Fe", "2c", 0, 0.5, 0.25], ["Ru", "2d", 0, 0.5, 0.75], ["P", "4e", 0, 0, 0.3764]], "relaxed_in": "r²SCAN", "starting_structure": "a calculated one from the Alexandria database"}, "values": {"filled_shells": {"Sc 3d": {"electrons_per_atom": 1.9, "centre_eV": -2.66, "lower_mark_eV": -7.8, "upper_mark_eV": -0.4}, "Fe 3d": {"electrons_per_atom": 7.1, "centre_eV": -1.9, "lower_mark_eV": -4.5, "upper_mark_eV": -0.6}, "Ru 4d": {"electrons_per_atom": 7.5, "centre_eV": -3.62, "lower_mark_eV": -6.6, "upper_mark_eV": -1.1}, "P 3p": {"electrons_per_atom": 3.5, "centre_eV": -5.61, "lower_mark_eV": -8.2, "upper_mark_eV": -2.8}}, "states_at_the_fermi_level_per_eV_per_atom": 0.43, "mean_states_per_eV_per_atom_in_ranges_from_the_fermi_level": {"−1.5 to 0 eV": 0.79, "−0.3 to 0 eV": 0.43, "0 to 0.3 eV": 0.36, "0 to 1.5 eV": 0.58}, "shares_at_the_fermi_level_percent": {"Fe 3d": 38, "Sc 3d": 23, "Ru 4d": 18, "P 3p": 10, "the rest": 11}, "states_at_the_fermi_level_per_eV_per_atom_of_its_element": {"Sc 3d": 0.5, "Fe 3d": 0.82, "Ru 4d": 0.38, "P 3p": 0.11}}, "ground_state": {"method": "r²SCAN", "program": "our DFT code", "energy_above_hull_meV_per_atom": 55, "magnetic_order": "none"}, "notes_on_the_results": {"notes": ["Within 1.5 eV of the Fermi level the density of states, per eV and atom and averaged over about 0.1 eV, is highest (1.43) at −0.95 eV. It stays above half of that from −1.13 to −0.68 eV. Within 1.5 eV of the Fermi level it is lowest (0.35) at +0.15 eV."]}, "run_times": {"this_property": ["Our DFT code, r²SCAN single point with density of states (5 atoms, 10×10×10 k-mesh, 18×18×18 k-mesh for the density of states): 30 s on 4 vCPUs (AMD EPYC)."]}}